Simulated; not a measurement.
{"formula": "BiN2F3", "space_group": "P2_1/m", "property": "point defect", "of": {"defect": "N vacancy", "site_is_one_of": [["N", "2e", 0.257, 0.25, 0.4631], ["N", "2e", 0.4801, 0.25, 0.5246]]}, "method": {"name": "r²SCAN+rVV10 supercell at one k-point, searched from several starting structures in PBEsol, corrected for its size, and set against HSE06's band edges", "program": "VASP 6.6.1, with our DFT code for the band edges and the permittivity, and pydefect 0.10.1 for the correction", "known_error": "Seven anion vacancies' levels were 0.6 eV from measured ones on average; formation energies were 0.5 eV off for Schottky and Frenkel pairs, nearly all in halides, and a like calculation of neutral oxygen vacancies was 0.8 eV off."}, "notes": ["Charges from +3 to −1 were calculated, in a supercell of 48 atoms whose images lie 9.8 Å apart. There, at one mean-value k-point, away from Γ, VASP relaxed twelve defect structures with PBEsol, and then, with r²SCAN+rVV10, the best at each charge that the defect held. A relaxation stops, often at its first step in the second functional, once it is predicted to gain under 4 meV more in the first or 8 meV in the second, and that gain is counted. One that runs out of steps may have up to 50 meV left. The size correction (after Kumagai and Oba) uses a static permittivity of 2.7 to 15.5 by axis.", "Only the nearest neighbours are listed, so longer bonds may be left out.", "The remaining notes are on the crystal's structure and ground state.", "Without spin–orbit coupling, the gap in r²SCAN+rVV10 of a compound of Pb, Bi or Po can be far wider than the real one, as it is in PbTe and Bi₂Te₃.", "With spin–orbit coupling a gap in r²SCAN+rVV10 is usually too narrow, so it needn't be nearer the real one than the gap without."], "caution": "Some of these results are doubtful; see the notes after them.", "values": {"stable_charges": null, "transition_levels": null, "formation_energy_with_fermi_level_at_valence_band_top_eV": null, "formation_energy_with_fermi_level_in_mid_gap_eV": null}, "structure": {"cell": {"a": 4.421, "b": 7.145, "c": 6.659, "beta": 86.03}, "sites": [["Bi", "2e", -0.0869, 0.25, 0.0629], ["N", "2e", 0.257, 0.25, 0.4631], ["N", "2e", 0.4801, 0.25, 0.5246], ["F", "2e", 0.399, 0.25, -0.0042], ["F", "4f", -0.0654, 0.0556, 0.8206]], "relaxed_in": "r²SCAN+rVV10", "starting_structure": "a calculated one from the Alexandria database"}, "ground_state": {"method": "r²SCAN+rVV10", "program": "our DFT code", "energy_above_hull_meV_per_atom": 102, "magnetic_order": "none"}, "notes_on_the_results": {"notes": ["The band edges are HSE06's, by our DFT code, 6.3 eV apart. Aligned by the mean electrostatic potential, HSE06's valence-band top lies 0.57 eV below r²SCAN+rVV10's, and its conduction-band bottom 0.40 eV above r²SCAN+rVV10's, whose gap is 5.33 eV with the supercell's settings. These values leave out spin–orbit coupling, which narrows the ground state's gap by 0.61 eV. Unless it is said below, a deep level stays put while those edges move, so its depth changes by that edge's shift.", "The defect's levels aren't settled, since at a charge of +3 and +2 the whole cell rearranged. Started from the same rearrangement, the perfect supercell gains nothing that matters in PBEsol, so the rearrangement is the defect's own, and reaches too far for this cell.", "The study goes on without counting those runs of the defect, so none of the numbers below is settled. That leaves no calculated state at a charge of +3 and +2, though one there may be stable. It may lie far lower, so any formation energy below may be far too high, and any charge beyond those that were calculated is a guess. As the Fermi level rises through the gap, the defect's charge goes from 0 to −1. (0/−1) lies 3.72 eV above the valence-band top and 2.59 eV below the conduction-band bottom: its hole traps itself on and around one N (one with 1 Bi and 1 N neighbours). That comes from the closed shell's own orbital, counted from the band edge, which avoids the self-interaction that spreads such a carrier. This level moves with that edge, so HSE06's shift is no part of its depth.", "At a charge of −1, one N atom nearby moves 2.6 Å away from the site, and then has 1 N at 1.18 Å, and 5 atoms have between them formed 1 N–N bond of 1.18 Å and 2 Bi–N bonds of 2.45 to 2.61 Å. At a charge of 0 the defect has the trapped hole. 50% of its orbital is on one N, with 48% on another N nearby. The first N's bond to N, of 1.18 Å, hardly changes, and its bond to Bi, of 2.45 Å, lengthens by 0.35 Å.", "Formation energy, not settled: 2.62 eV with the Fermi level in mid-gap (2.62 eV at the valence-band top and 0.03 eV at the conduction-band bottom), with a chemical potential, counted from the element at 0 K, of 0.00 eV for N. By these energies the crystal can't form from F₂ and N₂ at 1000 K and 1 bar (−1.09 eV for F and −1.03 eV for N), so, of the growths that its competing phases allow, the one that needs the least of those gases is taken, whether or not it is the best. These energies put the crystal 86 meV per atom above its competing phases of other formulas, so it is taken as level with them, which narrows the chemical potentials' range or fixes them.", "At a charge of 0 the defect can capture an electron from the conduction-band bottom, which frees 2.59 eV. Its luminescence isn't settled, since its levels aren't, so these numbers are only for information. The atoms then move, by 5.9 amu^½ Å in mass-weighted distance, and give 1.37 eV to phonons, so the emission peaks at 1.22 eV. Of that relaxation, 0.71 eV is the correction for the cell's size, mostly for the ions' polarisation beyond it. The motion and its forces are only those within the cell. By the forces that set off that motion, the phonons' mean energy is 31 meV, and so the Huang–Rhys factor is 45. That makes the band 0.48 eV wide at half its height in the cold, and 0.66 eV at 300 K. The two states' parabolas cross 0.27 eV up, which is the classical barrier to capture without light. Any error in HSE06's gap passes into these energies.", "At a charge of +3, +2 and −1 at least one starting structure didn't settle, or rearranged the whole cell, and is left out. It didn't settle on every site, so a lower one may have been missed.", "These further numbers aren't settled. A state at a charge of +3 isn't counted, since the whole cell rearranged. A state at a charge of +1 isn't counted, since this method can't put a further, loosely held hole on the same footing as the trapped first one. If they are counted, then by r²SCAN+rVV10's own states, at +3, +1, 0 and −1, without the trapped one, (+3/+1) lies 0.45 eV above the valence-band top, and (+1/0) lies 1.04 eV above the valence-band top.", "The remaining notes are on the crystal's structure and ground state.", "The crystal's relaxation moved far from the starting structure."]}, "run_times": {"this_property": ["Our DFT code, r²SCAN single point, 2 runs (12 atoms): 8 s (48 k-points) and 14 s (200 k-points) on 4 vCPUs (AMD EPYC).", "Our DFT code, r²SCAN single point with band energies (12 atoms, 48 k-points, bands at 120 k-points): 10 s on 16 vCPUs (AMD EPYC).", "Our DFT code, r²SCAN single point with band energies, 2 runs (12 atoms, 48 k-points): 9 s (bands at 27 k-points) and 9 s (bands at 15 k-points) on 4 vCPUs (AMD EPYC).", "Our DFT code, HSE06 single point with band energies (12 atoms, 24 k-points, bands at 3 k-points): 52 s on 16 vCPUs (Intel Xeon).", "Our DFT code, r²SCAN single point with band energies (12 atoms, 84 k-points, bands at 4 k-points): 10 s on 4 vCPUs (Intel Xeon).", "Our DFT code, r²SCAN DFPT Γ-point phonons, permittivity and Born charges with their ground state (12 atoms, 48 k-points, further k-points of its own for the field's response): 19 s on 16 vCPUs (AMD EPYC).", "pydefect, finite-size charge corrections, 30 runs: 1 to 3 s each on 4 vCPUs (AMD EPYC), summing to 67 s.", "Its runs, timed or not, include those on the perfect crystal, and any on an element, but not those behind its hull of competing phases."]}}